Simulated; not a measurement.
{"material": "amorphous SiO₂/largely crystalline HfO₂ with an oxide layer of 75% Li and 25% Pr", "family": "dipole layers between amorphous silica and largely crystalline hafnia", "design": {"dopant": "Pr", "codopant": "Li", "share": 75}, "added_cations_1e14_per_cm2": {"Li": 5.44, "Pr": 1.81}, "method": "Learned potentials made this structure. NEP89 quenched the two films, and PET-MAD relaxed them, and then, with every mass set to 25 u, melted the middle of the stack at 5000 K, held it at 3200 K for 4.5 ps, cooled it to 1400 K in 9 ps and then to 100 K, and relaxed it. r²SCAN in our DFT code at 500 eV (PAW, Γ point, dipole correction) then relaxed it for up to 12 steps, towards 0.12 eV/Å. Atoms tagged 0 stayed where the potentials put them, and those tagged 2 moved as one body. The undoped stacks' and crystalline oxides' values were calculated beforehand in our DFT code, with the same PAW files. A threshold shift is the vacuum step of a blank, which is the same stack with a layer of HfO₂, less this stack's. The learned potential is poor for open 4f shells, so it melted La in place of Pr, and only the DFT relaxation tells the two apart. There Pr is trivalent, with its 4f electrons held in the core, so their levels are left out of the gap.", "check_against_measurements": "This method missed its check: for six elements, differences between mean shifts were 0.32 V off, where 0.25 was allowed and predicting no change gives 0.44. That supports a large change's direction, and not its size. The other quantities are unchecked. No measured shift was compared for Li. No measured shift was compared for Pr.", "limits": "There is no silicon channel, gate metal or fixed charge, and the layer was put at the interface by hand. The potentials have no explicit long-range electrostatics. PET-MAD's energies favour large dipoles more than r²SCAN's do, so it probably exaggerates differences between layers. The slab's free faces can set its gap. The melt's height is fixed by an assumed volume for each oxide, which the added thickness mostly repeats.", "note": "This is one small glass. Its step scatters from glass to glass by 0.6 to 1.2 V, depending on the layer, so only the mean of many is a prediction. A state's shares are as our DFT code divides it among the atoms, and another division would give other shares.", "caution": "Some of these results are doubtful; see the notes after them.", "zero_of_the_shifts": "The blank only adds HfO₂ to HfO₂, which should shift nothing, yet its vacuum step lies 0.26 ± 0.05 V from that of the stack with no layer, for an unknown cause. So the zero of these shifts is unsure by about that much, and those from the blank were mostly more negative than the measured ones.", "threshold_shift_of_all_cells_V": {"mean": -0.906, "standard_error": 0.068, "cells": 128, "mean_from_the_stack_with_no_layer": -0.641}, "r2SCAN": {"vacuum_step_hafnia_less_silica_eV": -0.976, "slab_gap_eV": 4.28, "highest_filled_state_shares": {"O": 0.94, "Si": 0.01, "Hf": 0.02, "Li": 0.02, "Pr": 0.02}, "lowest_empty_state_shares": {"O": 0.4, "Si": 0.0, "Hf": 0.6, "Li": 0.0, "Pr": 0.0}, "threshold_shift_V": -0.664, "largest_force_left_eV_per_angstrom": 0.154, "dopants": {"Li": {"effective_coordination_number": 2.84, "oxygen_bond_angstrom": 1.876, "share_of_its_oxygens_on_Si": 0.71, "share_of_its_oxygens_on_Hf": 0.5}, "Pr": {"effective_coordination_number": 3.85, "oxygen_bond_angstrom": 2.32, "share_of_its_oxygens_on_Si": 0.44, "share_of_its_oxygens_on_Hf": 0.56}}, "Si_O_Si_bridges": 42, "oxygens_on_one_Si": 12, "O_O_bonds": 0}, "HSE06_on_that_structure": {"vacuum_step_hafnia_less_silica_eV": -1.091, "slab_gap_eV": 5.295}, "structure_from_the_learned_potentials": {"cell_angstrom": [10.5, 10.5, 28.0], "elements": "O O Si O Si O Si O O O O Si O Si O O Si O O O O O O Si O O O O Si O O O Si Si Si O O Si O O Si O Si O O Si Si O O Si O Si Si O Si Si O O O O O O O O O O O Si O O Si Si O O Hf Hf O O O Hf Hf O O O O Hf Hf O Hf O Hf Hf O O O O O O O Hf Hf O O O O O O O O O Hf Hf O O O Hf Hf O O Hf O Hf O O O O Hf O Hf Hf O Hf Hf O O O O O Hf O Hf O O O Li Li O O O Li O O Li Li O Pr Pr Li", "tags": "00001100111011010101000000110000100001011011001110101111010001100100101011122122111212212221211121221111211112211212122221222111222112221212122111111111111111", "positions_angstrom": [[2.664, 7.051, 7.472], [5.564, 3.476, 7.943], [6.219, 0.589, 6.973], [2.446, 10.055, 8.883], [3.774, 2.688, 11.756], [0.076, 10.434, 9.92], [6.163, 3.412, 6.442], [1.375, 8.033, 5.439], [8.108, 10.016, 10.603], [6.78, 6.876, 10.025], [1.049, 5.413, 10.389], [8.824, 4.387, 7.261], [1.371, 9.369, 14.221], [6.371, 2.272, 12.815], [7.292, 1.156, 8.085], [3.249, 1.197, 11.83], [5.41, 6.345, 5.949], [4.125, 6.976, 9.873], [6.736, 7.254, 5.64], [1.31, 6.406, 15.403], [0.376, 8.959, 7.69], [8.032, 5.595, 7.94], [9.531, 3.603, 8.501], [0.558, 3.048, 8.523], [3.46, 4.846, 8.521], [6.916, 9.828, 6.238], [8.29, 1.377, 16.48], [9.372, 1.623, 11.653], [0.179, 8.973, 6.092], [4.008, 6.889, 5.255], [3.392, 2.081, 8.543], [5.607, 4.732, 5.625], [1.115, 4.033, 11.228], [7.649, 8.38, 6.431], [3.836, 6.4, 8.399], [9.908, 4.815, 6.12], [5.872, 1.86, 5.976], [10.32, 9.345, 13.9], [5.21, 6.528, 7.548], [1.286, 8.077, 9.965], [9.238, 2.819, 12.734], [7.77, 8.082, 8.041], [5.436, 7.405, 10.793], [9.428, 6.898, 9.898], [9.162, 8.438, 5.793], [3.307, 0.58, 7.921], [8.045, 6.816, 9.042], [10.214, 9.8, 12.349], [2.499, 3.773, 12.095], [0.934, 4.253, 6.014], [4.9, 3.125, 12.931], [4.21, 3.451, 8.807], [9.473, 0.073, 11.137], [6.271, 1.495, 11.452], [0.993, 9.401, 9.092], [9.619, 1.383, 15.486], [0.987, 2.714, 5.393], [4.446, 3.364, 10.414], [1.383, 4.032, 7.544], [1.86, 5.415, 5.381], [4.829, 0.07, 7.669], [1.073, 2.912, 10.042], [0.376, 1.662, 16.461], [2.594, 0.757, 6.466], [7.766, 3.491, 6.461], [10.332, 3.941, 12.244], [0.278, 0.039, 5.585], [2.464, 6.873, 5.852], [5.135, 8.91, 11.226], [0.528, 1.597, 7.774], [0.396, 6.888, 10.695], [1.073, 1.298, 6.245], [4.105, 5.931, 14.327], [6.794, 8.97, 14.543], [8.559, 5.399, 18.576], [2.396, 8.654, 22.324], [0.926, 8.657, 20.931], [4.524, 5.272, 17.041], [8.896, 8.665, 20.724], [2.398, 1.652, 22.324], [8.474, 8.965, 18.622], [7.528, 0.162, 18.865], [7.293, 6.935, 18.626], [1.25, 10.405, 22.745], [2.598, 0.319, 18.339], [2.397, 5.15, 22.322], [10.314, 3.403, 21.209], [1.819, 5.402, 17.813], [7.651, 5.156, 22.308], [3.695, 6.903, 22.694], [5.06, 6.904, 21.218], [3.444, 8.888, 18.598], [3.694, 10.403, 22.699], [0.637, 7.168, 12.215], [9.512, 7.962, 14.207], [6.533, 6.602, 15.561], [8.897, 1.654, 20.726], [2.679, 2.908, 18.009], [0.929, 5.153, 20.925], [5.058, 10.404, 21.221], [1.074, 1.62, 18.308], [4.409, 8.428, 16.888], [4.905, 3.371, 19.148], [3.923, 8.781, 13.918], [3.643, 8.658, 20.738], [7.667, 3.622, 18.474], [10.059, 6.783, 19.106], [9.608, 8.517, 17.036], [9.682, 2.447, 14.265], [6.172, 8.655, 20.925], [5.061, 3.403, 21.218], [6.633, 0.204, 15.738], [10.253, 3.06, 19.015], [6.174, 1.652, 20.932], [9.125, 5.973, 16.714], [10.316, 6.904, 21.207], [0.575, 6.904, 17.222], [8.947, 6.908, 22.676], [6.504, 10.402, 22.743], [7.649, 8.656, 22.31], [8.9, 5.156, 20.723], [5.619, 6.966, 17.354], [1.25, 3.404, 22.745], [8.946, 10.407, 22.687], [3.646, 1.651, 20.738], [4.894, 10.297, 19.169], [5.34, 7.499, 13.991], [7.685, 3.305, 12.789], [7.652, 1.653, 22.314], [10.312, 10.407, 21.211], [3.694, 3.4, 22.694], [4.294, 1.565, 18.405], [8.494, 1.85, 18.66], [6.174, 5.156, 20.924], [6.505, 3.408, 22.739], [1.253, 6.902, 22.74], [4.43, 6.902, 19.087], [8.945, 3.406, 22.679], [8.214, 7.758, 15.692], [3.646, 5.15, 20.738], [3.493, 4.843, 18.677], [0.928, 1.655, 20.929], [6.506, 6.906, 22.738], [1.808, 8.325, 17.716], [6.439, 10.186, 11.381], [4.623, 5.051, 12.714], [5.195, 1.114, 16.705], [6.543, 1.342, 14.138], [9.458, 10.42, 14.814], [8.056, 10.073, 8.776], [7.109, 8.921, 17.022], [5.528, 6.578, 12.202], [0.334, 6.667, 13.863], [2.634, 8.586, 15.37], [10.146, 0.193, 18.983], [2.748, 4.742, 15.441], [2.742, 9.467, 12.159], [7.052, 1.756, 9.798]]}, "structure_after_r2SCAN": {"cell_angstrom": [10.5, 10.5, 28.0], "elements": "O O Si O Si O Si O O O O Si O Si O O Si O O O O O O Si O O O O Si O O O Si Si Si O O Si O O Si O Si O O Si Si O O Si O Si Si O Si Si O O O O O O O O O O O Si O O Si Si O O Hf Hf O O O Hf Hf O O O O Hf Hf O Hf O Hf Hf O O O O O O O Hf Hf O O O O O O O O O Hf Hf O O O Hf Hf O O Hf O Hf O O O O Hf O Hf Hf O Hf Hf O O O O O Hf O Hf O O O Li Li O O O Li O O Li Li O Pr Pr Li", "tags": "00001100111011010101000000110000100001011011001110101111010001100100101011122122111212212221211121221111211112211212122221222111222112221212122111111111111111", "positions_angstrom": [[2.664, 7.051, 7.472], [5.564, 3.476, 7.943], [6.219, 0.589, 6.973], [2.446, 10.055, 8.883], [3.612, 2.653, 11.741], [0.075, 10.397, 9.948], [6.163, 3.412, 6.442], [1.375, 8.033, 5.439], [8.019, 10.066, 10.511], [6.807, 6.792, 10.025], [1.008, 5.439, 10.464], [8.824, 4.387, 7.261], [0.984, 9.369, 14.313], [6.215, 2.189, 12.755], [7.292, 1.156, 8.085], [3.0, 1.194, 11.795], [5.41, 6.345, 5.949], [4.152, 7.023, 9.847], [6.736, 7.254, 5.64], [0.946, 6.519, 15.246], [0.376, 8.959, 7.69], [8.032, 5.595, 7.94], [9.531, 3.603, 8.501], [0.558, 3.048, 8.523], [3.46, 4.846, 8.521], [6.916, 9.828, 6.238], [7.97, 1.395, 16.383], [9.288, 1.66, 11.527], [0.179, 8.973, 6.092], [4.008, 6.889, 5.255], [3.392, 2.081, 8.543], [5.607, 4.732, 5.625], [1.018, 4.031, 11.253], [7.649, 8.38, 6.431], [3.836, 6.4, 8.399], [9.908, 4.815, 6.12], [5.872, 1.86, 5.976], [9.955, 9.309, 13.896], [5.21, 6.528, 7.548], [1.309, 8.073, 9.949], [9.074, 2.811, 12.648], [7.77, 8.082, 8.041], [5.453, 7.136, 10.856], [9.435, 6.937, 9.87], [9.162, 8.438, 5.793], [3.307, 0.58, 7.921], [8.049, 6.807, 9.03], [10.031, 9.849, 12.351], [2.358, 3.752, 12.166], [0.934, 4.253, 6.014], [4.75, 3.011, 12.918], [4.21, 3.451, 8.807], [9.385, 0.096, 11.072], [6.099, 1.349, 11.431], [1.003, 9.398, 9.082], [9.287, 1.325, 15.394], [0.987, 2.714, 5.393], [4.319, 3.356, 10.431], [1.383, 4.032, 7.544], [1.86, 5.415, 5.381], [4.829, 0.07, 7.669], [1.041, 2.932, 10.051], [0.07, 1.453, 16.342], [2.594, 0.757, 6.466], [7.766, 3.491, 6.461], [10.188, 3.955, 12.222], [0.278, 0.039, 5.585], [2.464, 6.873, 5.852], [5.306, 8.542, 11.643], [0.528, 1.597, 7.774], [0.376, 6.925, 10.689], [1.073, 1.298, 6.245], [3.78, 6.077, 14.177], [6.479, 8.958, 14.376], [8.101, 5.263, 18.374], [1.931, 8.429, 22.157], [0.461, 8.432, 20.764], [4.092, 4.965, 16.82], [8.432, 8.44, 20.556], [1.933, 1.427, 22.157], [8.117, 8.899, 18.453], [7.08, 0.058, 18.64], [6.813, 6.748, 18.311], [0.786, 10.18, 22.578], [2.195, 0.06, 18.105], [1.932, 4.925, 22.155], [9.849, 3.178, 21.042], [1.419, 5.136, 17.492], [7.186, 4.931, 22.141], [3.23, 6.678, 22.527], [4.595, 6.68, 21.051], [3.068, 8.64, 18.442], [3.229, 10.178, 22.532], [0.579, 7.32, 12.196], [9.127, 7.921, 14.034], [6.162, 6.542, 15.309], [8.432, 1.43, 20.559], [2.205, 2.672, 18.008], [0.464, 4.928, 20.758], [4.593, 10.179, 21.054], [0.666, 1.35, 18.207], [3.929, 8.154, 16.688], [4.463, 3.154, 18.974], [3.568, 8.812, 13.789], [3.178, 8.433, 20.571], [7.174, 3.502, 18.332], [9.61, 6.547, 18.954], [9.256, 8.335, 16.888], [9.469, 2.387, 14.175], [5.707, 8.431, 20.758], [4.596, 3.179, 21.051], [6.342, 0.119, 15.657], [9.805, 2.827, 18.855], [5.71, 1.428, 20.765], [8.745, 5.797, 16.524], [9.851, 6.68, 21.04], [0.169, 6.711, 17.101], [8.482, 6.683, 22.509], [6.039, 10.178, 22.576], [7.184, 8.431, 22.143], [8.435, 4.932, 20.556], [5.136, 6.666, 17.059], [0.785, 3.18, 22.578], [8.481, 10.182, 22.52], [3.182, 1.426, 20.571], [4.472, 10.093, 19.012], [5.062, 7.607, 13.647], [7.514, 3.254, 12.659], [7.187, 1.428, 22.147], [9.847, 10.182, 21.044], [3.23, 3.175, 22.527], [3.86, 1.336, 18.236], [8.023, 1.77, 18.512], [5.71, 4.931, 20.757], [6.04, 3.183, 22.572], [0.788, 6.677, 22.572], [4.031, 6.64, 18.888], [8.48, 3.181, 22.512], [7.836, 7.642, 15.549], [3.181, 4.926, 20.571], [3.048, 4.599, 18.493], [0.463, 1.431, 20.762], [6.041, 6.682, 22.571], [1.332, 8.017, 17.932], [6.412, 10.033, 11.548], [4.633, 4.88, 12.995], [4.814, 0.953, 16.546], [6.412, 1.316, 14.091], [9.017, 10.368, 14.73], [8.041, 10.042, 8.696], [6.81, 8.88, 16.82], [5.456, 6.158, 12.128], [-0.057, 6.651, 13.718], [2.334, 8.294, 15.178], [9.688, -0.09, 18.843], [2.35, 4.799, 15.175], [2.183, 9.527, 12.257], [7.055, 1.49, 9.878]]}, "notes_on_the_results": {"known_limit": "Where our DFT code holds a lanthanide's 4f shell in the core, it uses pslibrary's PAW files with an added f projector. That projector was set by agreement with VASP, so a repeat in VASP isn't wholly independent. "}, "run_times": ["melt and quench of 2 cells with the learned potential PET-MAD, 64 runs (158 atoms): 2,025 to 6,160 s each on 4 vCPUs (AMD EPYC, Intel Xeon).", "r²SCAN relaxation in our DFT code, 128 runs (158 atoms): 114 to 981 s each on 16 vCPUs (AMD EPYC, Intel Xeon).", "HSE06 single point in our DFT code, 4 runs (158 atoms): 711 to 928 s each on 16 vCPUs (Intel Xeon)."]}